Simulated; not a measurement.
{"formula": "V2Pt9Ag", "space_group": "P4/mmm", "property": "orbital make-up of the electronic states", "method": {"name": "r²SCAN, with Löwdin's projections of the states", "program": "our DFT code", "known_error": "In our tests on 61 crystals, our DFT code and VASP agreed within 0.05 eV on a centre and 1 point on a share nine times in ten, but another choice of orbitals often changes a share by 10 to 60% of itself, and typically moves a centre by 0.1 eV, or by 0.3 for an early metal's d and 0.7 for a metal's p."}, "notes": ["Our DFT code projects the states on free atoms' orbitals, made orthogonal by Löwdin's method, and our own script averages over energy, so counts and shares are approximate.", "A shell's centre is the mean energy of the middle 80% of its filled states, over all its element's atoms, and its marks are the means around their 10% and 90% points. Its count includes its share of the bonds, so a formally empty shell has one too.", "Energies are from the Fermi level, and states are counted down to −12 eV, or −17 for V 3d. A shell may have gaps between its marks, so its centre is a mean and needn't be a level. Weight in a distant band can pull a mark far out, and the centre too.", "Densities of states are of both spins, and are converged to about 5%, except beside narrow peaks and in dips. Those at the Fermi level are averaged over about 0.1 eV, so beside a steep edge they take in its tail.", "The rest of the states lies in shells that aren't named, such as most elements' outer s, or in no orbital, as between the atoms. Most metals' empty p shells aren't projected on, so their neighbours' counts and shares take in part of that weight.", "These states are calculated without spin–orbit coupling, which would split Pt 5d.", "The remaining notes are on the crystal's structure and ground state.", "r²SCAN can give a metal moments that are too large, or that the real one lacks, and can choose the wrong order."], "structure": {"cell": {"a": 3.91, "c": 11.801}, "sites": [["V", "2g", 0, 0, 0.3284], ["Pt", "1c", 0.5, 0.5, 0], ["Pt", "2e", 0, 0.5, 0.5], ["Pt", "2h", 0.5, 0.5, 0.338], ["Pt", "4i", 0, 0.5, 0.1762], ["Ag", "1a", 0, 0, 0]], "relaxed_in": "r²SCAN", "starting_structure": "a calculated one from the Alexandria database"}, "values": {"filled_shells": {"V 3d": {"electrons_per_atom": 3.7, "centre_eV": -2.36, "lower_mark_eV": -5.8, "upper_mark_eV": -0.3}, "Pt 5d": {"electrons_per_atom": 8.9, "centre_eV": -3.64, "lower_mark_eV": -6.2, "upper_mark_eV": -1.1}, "Ag 4d": {"electrons_per_atom": 9.8, "centre_eV": -4.42, "lower_mark_eV": -6.2, "upper_mark_eV": -2.0}}, "states_at_the_fermi_level_per_eV_per_atom": 0.9, "mean_states_per_eV_per_atom_in_ranges_from_the_fermi_level": {"−1.5 to 0 eV": 0.91, "−0.3 to 0 eV": 0.99, "0 to 0.3 eV": 0.78, "0 to 1.5 eV": 0.76}, "shares_at_the_fermi_level_percent": {"Pt 5d": 70, "V 3d": 22, "Ag 4d": 2, "the rest": 7}, "states_at_the_fermi_level_per_eV_per_atom_of_its_element": {"V 3d": 1.18, "Pt 5d": 0.84, "Ag 4d": 0.18}}, "ground_state": {"method": "r²SCAN", "program": "our DFT code", "energy_above_hull_meV_per_atom": 5, "magnetic_order": "antiferromagnetic"}, "notes_on_the_results": {"notes": ["Within 1.5 eV of the Fermi level the density of states, per eV and atom and averaged over about 0.1 eV, is highest (1.25) at the lower end of that range. Within 1.5 eV of the Fermi level it is lowest (0.50) at +0.90 eV."]}, "run_times": {"this_property": ["Our DFT code, r²SCAN single point with density of states (24 atoms, 243 k-points, 867-point k-mesh for the density of states, spin-polarised): 86 s on 16 vCPUs (AMD EPYC)."]}}